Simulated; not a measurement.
{"formula": "LaYPtCu", "space_group": "Amm2", "property": "Bader charges", "method": {"name": "r²SCAN, with Bader's analysis of the density", "program": "our DFT code", "known_error": "In our tests on over 100 crystals, our DFT code's and VASP's mean charges of an element differed by 0.01 e in the median, and by about 0.3 e at most, in perchlorates, where our DFT code's match a calculation with all the electrons."}, "notes": ["A Bader charge is not an oxidation state: in a salt it's usually smaller, and in an alloy it also counts how the atoms share the space.", "Our own script averages the atoms' charges, and gives any maximum of the density on a bond between two like atoms of a non-metal or metalloid to those atoms.", "Electrons between the atoms, as in an electride, count as an atom's unless the density has a maximum there.", "The values leave out spin–orbit coupling."], "structure": {"cell": {"a": 4.511, "b": 3.902, "c": 10.696}, "sites": [["La", "2a", 0, 0, 0], ["Y", "2b", 0.5, 0, 0.2752], ["Pt", "2a", 0, 0, 0.7191], ["Cu", "2b", 0.5, 0, 0.5672]], "relaxed_in": "r²SCAN", "starting_structure": "a calculated one from the Alexandria database"}, "values": {"mean_charges_e": {"La": 1.34, "Y": 1.64, "Pt": -1.91, "Cu": -1.06}, "mean_basin_volumes_Å3": {"La": 23.2, "Y": 17.0, "Pt": 30.8, "Cu": 23.0}}, "ground_state": {"method": "r²SCAN", "program": "our DFT code", "energy_above_hull_meV_per_atom": 39, "magnetic_order": "none"}, "run_times": {"this_property": ["Our DFT code, r²SCAN single point with Bader charges (4 atoms, 2,352 k-points): 67 s on 4 vCPUs (AMD EPYC)."]}}